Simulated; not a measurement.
{"formula": "PdPt7Bi2Sb2", "space_group": "I4/mmm", "property": "optical response and colour of a metal", "method": {"name": "r²SCAN", "program": "dft", "known_error": "In our tests on 21 metals, its reflectance near 633 nm missed the measured one by 4 percentage points in the median, but by 19 to 28 in copper, TiN and AuAl₂, and in an earlier test by 38 in VN."}, "notes": ["The spectrum is that of independent particles, without local fields or spin–orbit coupling. The free electrons' damping isn't calculated, but taken as 0.1 eV. The transitions between bands are smeared by 0.1 eV, and their lifetimes, which would smooth peaks and dips, are left out.", "A reflectance is a flat surface's at normal incidence, and the colour is that of its mirror reflection in daylight. They and ε are means over polarisations. The film is free-standing and has that mean ε, and the sunlight is AM1.5G. The sphere is far smaller than the wavelength, and a value for a range is a mean over photon energy.", "The lowest plasmon is taken as the first energy at which ε₁ rises through zero with an ε₂ under 2, or under 5 if that zero is sharp. The strongest peak of energy loss can lie far higher. Over 8 eV ε₁ often grazes zero, so the plasmon can be many eV wide, and another zero could have counted. Its energy hasn't been tested against measurement."], "structure": {"cell": {"a": 3.969, "c": 31.775}, "sites": [["Pd", "2a", 0, 0, 0], ["Pt", "2b", 0, 0, 0.5], ["Pt", "4e", 0, 0, 0.301], ["Pt", "8g", 0, 0.5, 0.0634], ["Bi", "4e", 0, 0, 0.2133], ["Sb", "4e", 0, 0, 0.3829]], "relaxed_in": "r²SCAN", "starting_structure": "a calculated one from the Alexandria database"}, "values": {"unscreened_plasma_energy_of_free_electrons_eV": 4.44, "least_unscreened_plasma_energy_over_polarisations_eV": 2.56, "polarisation_of_plasmon_and_onset": "across c", "lowest_plasmon_eV": 13.61, "interband_onset_eV": null, "reflectance_percent": {"450 nm": 58, "550 nm": 61, "633 nm": 68, "650 nm": 69}, "permittivity_at_633_nm": {"ε1": -12, "ε2": 19}, "interband_ε2": {"0.5 eV": 97, "0.75 eV": 50, "1 eV": 39, "1.25 eV": 40, "1.5 eV": 32, "2 eV": 18, "3 eV": 12, "5 eV": 5.7}, "plasmonic_quality_−ε1/ε2_at_633_nm": 0.64, "colour_CIELAB": {"L*": 83, "a*": 3, "b*": 4, "C*": 5}, "sunlight_absorbed_by_an_opaque_piece_percent": 32, "daylight_through_a_10_nm_film_percent": 25, "width_of_hyperbolic_range_eV": 0.0, "absorption_of_a_small_sphere_in_water_um2_per_um3": {"400 to 700 nm": 16, "700 to 1350 nm": 3.3}, "mean_interband_ε2_from_800_to_2500_nm": 46}, "ground_state": {"method": "r²SCAN", "program": "dft", "energy_above_hull_meV_per_atom": 38, "magnetic_order": "none"}, "notes_on_the_results": {"notes": ["The free electrons' plasma energy is 4.44 eV (5.1 across c and 2.6 along c). The plasmon is given for light polarised across c, where the crystal conducts best. That polarisation's ε₁ first rises through zero at 8.69 eV, but with an ε₂ of 2.9 that is too damped to count as a plasmon. With such a loss a zero counts only if its width is under a fifth of its energy, and this one's width is more than that energy. The lowest zero that is sharp, or has little loss, is the plasmon at 13.61 eV.", "For light polarised across c, the ε₂ of the transitions between bands is already over 1 at 0.3 eV, the lowest energy that is looked at, so no onset is given. A clear window, in which it stays under 1 just above the plasmon, is looked for only where the plasmon lies under 5 eV.", "At 633 nm, by axis, ε is −16 + 17i across c and −4.8 + 22i along c. Depending on the polarisation, it reflects 72% across c and 60% along c, a contrast of 13 points by the unrounded values.", "The absorption of a small sphere of it in water has no strong, clear peak between 0.5 and 5 eV, but rises to 93 μm² per μm³ by 5 eV. The sphere's plasmon needs ε₁ near −3.5 and a small ε₂.", "From 0.59 eV to 1.36 eV, ε₁ is negative for one polarisation and positive for another, and that is the widest of several such stretches. But to count as hyperbolic it has to be larger in size than ε₂ in both, and no such range is 0.05 eV wide. Within that stretch it comes nearest at 1.12 eV, where ε is −31 + 39i across c and 17 + 40i along c."]}, "run_times": {"this_property": ["r²SCAN single point with independent-particle optics (12 atoms, 256 k-points, 128-point k-mesh for the optics, 217 bands, k·p interpolation between the k-points): 2.2 min on 4 vCPUs (AMD EPYC)."]}}